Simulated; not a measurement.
{"formula": "AgAl3As2Se2", "space_group": "P-4m2", "property": "point defect", "of": {"defect": "Eu on Ag's site"}, "method": {"name": "HSE06 supercell at one k-point, with the atoms held where r²SCAN left them after a search in PBEsol, and corrected for its size", "program": "VASP 6.6.1, with our DFT code for the band gap and the permittivities, and pydefect 0.10.1 for the correction", "known_error": "Levels of a 4f shell weren't checked against measurement, but in r²SCAN Eu's lay 1.1 and 2.9 eV nearer the valence band, in two crystals, than an empirical model of spectra puts them."}, "notes": ["Charges from +2 to 0 were calculated, in a supercell of 64 atoms whose images lie 11.3 Å apart. There, at one mean-value k-point, away from Γ, VASP relaxed ten defect structures with PBEsol, and then, with r²SCAN, the best at each charge that the defect held. A relaxation stops, often at its first step in the second functional, once it is predicted to gain under 4 meV more in the first or 8 meV in the second, and that gain is counted. One that runs out of steps may have up to 50 meV left. The size correction (after Kumagai and Oba) uses a static permittivity of 8.9 to 9.4 by axis.", "Each charge's spin was set by Hund's rule.", "The remaining notes are on the crystal's structure and ground state.", "r²SCAN puts Cu's and Ag's filled d levels too high, so such a compound's gap is typically 0.6 to 1.1 eV too narrow, and can close."], "caution": "Some of these results are doubtful; see the notes after them.", "values": {"stable_charges": null, "transition_levels": null}, "structure": {"cell": {"a": 3.989, "c": 11.963}, "sites": [["Ag", "1a", 0, 0, 0], ["Al", "1d", 0, 0, 0.5], ["Al", "2f", 0.5, 0.5, 0.2622], ["As", "2g", 0, 0.5, 0.3806], ["Se", "2g", 0, 0.5, 0.8536]], "relaxed_in": "r²SCAN", "starting_structure": "a calculated one, made by putting other elements into a structure from the Materials Project or the Crystallography Open Database and relaxing it with the learned potential PET-OMat"}, "ground_state": {"method": "r²SCAN", "program": "our DFT code", "energy_above_hull_meV_per_atom": 18, "magnetic_order": "none"}, "notes_on_the_results": {"notes": ["VASP then ran HSE06 on three of the defect's structures and on the perfect cell, with the atoms held. Those are the states that were stable in r²SCAN or might become so, with any other spin that lay lowest in PBEsol but that neither of the two could hold, and the hybrid hasn't tested any other charge. The valence-band top is the perfect cell's highest level, moved by r²SCAN's step from its k-point to the true top, and the gap of 2.1 eV is HSE06's by our DFT code.", "Its levels in HSE06 aren't settled, since not every run finished soundly.", "Counting from the valence-band top, the study from r²SCAN's energies, in the same gap, has (+1/0) not settled.", "These further numbers aren't settled. By HSE06's own states, at +1 and 0, the charge is +1 throughout the gap."]}, "run_times": {"this_property": ["Our DFT code, r²SCAN single point (8 atoms, 50 k-points): 8 s on 4 vCPUs (AMD EPYC).", "Our DFT code, HSE06 single point with band energies (8 atoms, 50 k-points, bands at 2 k-points): 29 s on 16 vCPUs (AMD EPYC).", "Our DFT code, r²SCAN single point with band energies (8 atoms, 150 k-points, bands at 4 k-points): 11 s on 4 vCPUs (AMD EPYC).", "Our DFT code, r²SCAN DFPT Γ-point phonons, permittivity and Born charges with their ground state (8 atoms, 100 k-points, further k-points of its own for the field's response): 30 s on 16 vCPUs (AMD EPYC).", "pydefect, finite-size charge corrections, 8 runs: 2 to 3 s each on 4 vCPUs, summing to 21 s.", "Its runs, timed or not, include those on the perfect crystal, and the semilocal search for the defect's structures."]}}